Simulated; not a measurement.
{"formula": "AlVO4", "space_group": "C2/m", "property": "relaxed structure and formation energy", "method": {"name": "r²SCAN", "program": "dft", "known_error": "On oxides and halides in our tests, it missed measured formation enthalpies by 0.07 eV per atom and volumes by 1% on average. Its competing phases and elements may have used any of our builds. Put on one zero, their energies agreed within 0.13 meV per atom in nine of ten, but about one magnetic run in fifty ended in another state."}, "notes": ["A learned potential took the relaxation's first steps, and DFT finished it. No distortion of lower symmetry was looked for, except any that an order of spins or orbitals brings, so the crystal may be unstable against one.", "The hull is built from a list of measured and predicted phases of these elements, in the same method. Most of those were relaxed by a learned potential and then loosely by DFT, which in a few left the potential's cell as it was.", "In our tests the cohesive energies of 22 transition metals missed by 0.4 eV per atom on average, and a compound carries its elements' errors in proportion.", "A label such as O1 counts that element's sites, in the structure's order.", "The formation energy is relative to fcc Al, bcc V and O₂ molecules.", "In our tests on thirteen oxides of pentavalent V, the gap in r²SCAN was from 13% narrower than the measured one to 30% wider, and more often wider."], "structure": {"cell": {"a": 11.665, "b": 3.601, "c": 6.372, "beta": 107.87}, "sites": [["Al", "4i", 0.2053, 0, 0.3179], ["V", "4i", 0.1012, 0, 0.7386], ["O", "4i", 0.0515, 0, 0.3465], ["O", "4i", 0.1405, 0, 0.0088], ["O", "4i", 0.2616, 0, 0.6476], ["O", "4i", 0.3667, 0, 0.3027]], "relaxed_in": "r²SCAN", "before_relaxation": {"source": "a calculated one from the Alexandria database", "space_group": "C2/m", "cell": {"a": 11.84, "b": 3.661, "c": 6.41, "beta": 107.82}, "sites": [["Al", "4i", 0.2045, 0, 0.3165], ["V", "4i", 0.1015, 0, 0.7337], ["O", "4i", 0.0535, 0, 0.3527], ["O", "4i", 0.1392, 0, 0.0089], ["O", "4i", 0.2618, 0, 0.6482], ["O", "4i", 0.3652, 0, 0.302]]}}, "values": {"formation_energy_eV_per_atom": -2.847, "energy_above_hull_meV_per_atom": 11, "cohesive_energy_eV_per_atom": 6.12, "band_gap_eV": 2.72, "gap_is_direct": false, "least_direct_gap_eV": 2.75, "density_g_per_cm3": 3.7, "volume_Å3_per_atom": 10.61, "magnetic_order": "none", "dimensions_of_bonding": 3, "is_polar": false, "nearest_neighbours_Å": {"V–O": 1.64, "Al–O": 1.84}, "neighbours": {"Al": "6 O at 1.84 to 2.00 Å [AlO₆ octahedron, angles 80 to 99°]", "V": "6 O (4 at 1.64 to 1.87, 1 at 2.12 and 1 at 2.38 Å) [VO₆ octahedron, uneven bonds, angles 70 to 107°]", "O1": "2 V at 1.69 and 2.38 Å and 1 Al at 1.86 Å", "O2": "1 V at 1.64 Å and 1 Al at 1.88 Å (V–O–Al 173°)", "O3": "3 Al (2 at 1.84 and 1 at 2.00 Å) and 1 V at 2.12 Å", "O4": "2 V at 1.87 Å and 1 Al at 1.91 Å"}, "shortest_distances_of_other_pairs_Å": {"Al–Al": 2.87, "Al–V": 2.99, "V–V": 3.23}, "lowest_mixture_of_other_formulas": [{"formula": "V2O5", "space_group": "P4/n", "share_of_atoms": 0.583, "formation_energy_eV_per_atom": -2.478, "structure_is_from": "our own calculations"}, {"formula": "Al2O3", "space_group": "R-3c", "share_of_atoms": 0.417, "formation_energy_eV_per_atom": -3.308, "structure_is_from": "the Materials Project"}], "energy_above_that_mixture_meV_per_atom": -23}, "notes_on_the_results": {"notes": ["Through its 6 O, Al shares edges with 2 Al and 3 V, and corners with 2 Al (Al–O–Al 156°) and 2 V. Through its 6 O, V shares edges with 3 Al and 1 V, and corners with 2 Al and 2 V (V–O–V 148°).", "The crystal lies 11 meV per atom above another structure of this formula, one from the Materials Project in space group P-1. That structure has a formation energy of −2.858 eV per atom and 11.8 Å³ per atom, and is listed with 36 atoms in its primitive cell. On its own mesh of k-points, that structure's gap is 3.5 eV in r²SCAN. The Materials Project or the COD lists a sample in that space group.", "The V₂O₅ in the mixture lies 12 meV per atom below a measured form, which is in space group Pmmn (COD 2020756).", "The relaxed crystal is itself among the listed phases, one built by analogy with a form of AlNbO₄.", "No moments survive from a start with parallel spins.", "The band gap is indirect, from a point near k = (0.98, 0.43, −0.49) to a point near k = (0.97, 0.36, −0.03). The least direct gap lies at a point near k = (0.98, 0.39, −0.48). Here k is in the reciprocal axes of the conventional cell."]}, "run_times": {"relaxation_and_ground_state": ["The learned potential PET-OMat, first guess at the structure, which DFT may not use (12 atoms): 9 s on 4 vCPUs (Intel Xeon).", "r²SCAN single point, 2 runs (12 atoms): 6 s (80 k-points, spin-polarised) and 8 s (300 k-points) on 4 vCPUs (AMD EPYC).", "r²SCAN relaxation (12 atoms, 80 k-points, 8 steps): 12 s on 4 vCPUs (AMD EPYC).", "r²SCAN single point with band energies (12 atoms, 80 k-points, bands at 143 k-points): 5 s on 16 vCPUs (AMD EPYC).", "r²SCAN single point with band energies, 2 runs (12 atoms, 80 k-points): 6 s (bands at 61 k-points) and 7 s (bands at 30 k-points) on 4 vCPUs (AMD EPYC).", "Together these used 4.5 vCPU-minutes."]}}